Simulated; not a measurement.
{"formula": "La6SnGe2Te3", "space_group": "C2/m", "property": "relaxed structure and formation energy", "method": {"name": "r²SCAN+rVV10", "program": "dft"}, "notes": ["A learned potential took the relaxation's first steps, and DFT finished it. No distortion of lower symmetry was looked for, except any that an order of spins or orbitals brings, so the crystal may be unstable against one.", "The values with spin–orbit coupling rest on a further run, with no atom moved. All the others leave it out.", "The hull is built from a list of measured and predicted phases of these elements, in the same method. Most of those were relaxed by a learned potential and then loosely by DFT, which in a few left the potential's cell as it was.", "The states at the Fermi level are averaged over about 0.1 eV.", "A label such as La1 counts that element's sites, in the structure's order.", "Our list of phases has no other structure of this formula, so none was compared."], "values": {"formation_energy_eV_per_atom": -1.463, "energy_above_hull_meV_per_atom": 21, "cohesive_energy_eV_per_atom": 5.17, "band_gap_eV": 0.0, "states_at_fermi_level_per_eV_per_atom": 0.11, "unenhanced_sommerfeld_coefficient_mJ_per_K2_per_mol_of_atoms": 0.26, "density_g_per_cm3": 6.14, "volume_Å3_per_atom": 33.37, "magnetic_order": "none", "formation_energy_with_spin_orbit_eV_per_atom": -1.464, "band_gap_with_spin_orbit_eV": 0.0, "states_at_fermi_level_with_spin_orbit_per_eV_per_atom": 0.11, "dimensions_of_bonding": 3, "is_polar": false, "nearest_neighbours_Å": {"La–Ge": 3.08, "La–Sn": 3.19, "La–Te": 3.26}, "neighbours": {"La1": "2 Ge at 3.11 Å, 1 Sn at 3.21 Å and 3 Te (1 at 3.28 and 2 at 3.35 Å)", "La2": "3 Ge (1 at 3.08 and 2 at 3.10 Å) and 3 Te at 3.34 Å", "La3": "1 Ge at 3.10 Å, 2 Sn at 3.19 Å and 3 Te (2 at 3.26 and 1 at 3.33 Å)", "Sn": "6 La (4 at 3.19 and 2 at 3.21 Å) [octahedron, angles 86 to 94°]", "Ge": "6 La (1 at 3.08, 3 at 3.10 and 2 at 3.11 Å) [octahedron, angles 86 to 94°]", "Te1": "6 La (4 at 3.26 and 2 at 3.34 Å) [TeLa₆ octahedron, angles 85 to 95°]", "Te2": "6 La at 3.28 to 3.35 Å [TeLa₆ octahedron, angles 85 to 95°]"}, "lowest_mixture_of_other_formulas": [{"formula": "La3GeTe2", "space_group": "Fddd", "share_of_atoms": 0.5, "formation_energy_eV_per_atom": -1.658, "structure_is_from": "Alexandria"}, {"formula": "La2GeTe", "space_group": "R-3m", "share_of_atoms": 0.333, "formation_energy_eV_per_atom": -1.494, "structure_is_from": "Alexandria"}, {"formula": "LaSn", "space_group": "Cmcm", "share_of_atoms": 0.167, "formation_energy_eV_per_atom": -0.943, "structure_is_from": "the Materials Project"}], "energy_above_that_mixture_meV_per_atom": 21}, "structure": {"cell": {"a": 19.903, "b": 4.524, "c": 9.165, "beta": 103.94}, "sites": [["La", "4i", 0.1658, 0, 0.1021], ["La", "4i", 0.1728, 0, 0.569], ["La", "4i", 0.4927, 0, 0.7518], ["Sn", "2a", 0, 0, 0], ["Ge", "4i", 0.3322, 0, 0.6648], ["Te", "2c", 0, 0, 0.5], ["Te", "4i", 0.335, 0, 0.1675]], "relaxed_in": "r²SCAN+rVV10", "before_relaxation": {"source": "a calculated one from the Alexandria database", "space_group": "C2/m", "cell": {"a": 19.936, "b": 4.531, "c": 9.188, "beta": 103.86}, "sites": [["La", "4i", 0.1664, 0, 0.1017], ["La", "4i", 0.1727, 0, 0.5693], ["La", "4i", 0.4928, 0, 0.7501], ["Sn", "2a", 0, 0, 0], ["Ge", "4i", 0.3324, 0, 0.6651], ["Te", "2c", 0, 0, 0.5], ["Te", "4i", 0.3352, 0, 0.1677]]}}, "notes_on_the_results": {"notes": ["Through its 3 Te, each La shares edges with 3 La, and corners with 9 La (La–Te–La 85 to 180°). That count leaves out Sn and Ge.", "The formation energy is relative to double hcp La, grey Sn, diamond Ge and trigonal Te.", "No lower state came from starting with parallel spins.", "It has no gap, as the valence and conduction bands overlap, by at least 0.29 eV.", "With spin–orbit coupling it has no gap, as the valence and conduction bands overlap by at least 0.23 eV. Without it there is none, as they overlap by at least 0.29 eV. The two overlaps come from different k-points, so a change in them needn't all be the coupling's."], "on_the_method": {"known_error": "On compounds with a large volume per atom in our tests, it missed measured formation enthalpies by 0.06 eV per atom and volumes by 1.7% on average. Its competing phases and elements may have used any of our builds. Put on one zero, their energies agreed within 0.13 meV per atom in nine of ten, but about one magnetic run in fifty ended in another state."}}, "run_times": {"relaxation_and_ground_state": ["The learned potential PET-MAD, first guess at the structure, which DFT may not use (12 atoms): 22 s on 4 vCPUs (AMD EPYC).", "r²SCAN+rVV10 single point (12 atoms, 24 k-points, spin-polarised): 22 s on 4 vCPUs (AMD EPYC).", "r²SCAN+rVV10 single point, 4 runs (12 atoms): from 10 s (96 k-points, light settings) to 24 s (240 k-points) on 16 vCPUs (AMD EPYC), summing to 64 s.", "r²SCAN+rVV10 relaxation (12 atoms, 96 k-points, 5 steps): 22 s on 16 vCPUs (AMD EPYC).", "r²SCAN+rVV10 single point with band energies, 3 runs (12 atoms, 135 k-points): from 16 s (bands at 40 k-points) to 24 s (bands at 178 k-points) on 16 vCPUs (AMD EPYC), summing to 59 s.", "r²SCAN+rVV10 single point with density of states (12 atoms, 80 k-points, 640-point k-mesh for the density of states): 31 s on 16 vCPUs (AMD EPYC).", "r²SCAN+rVV10+SOC single point with density of states (12 atoms, 80 k-points, 640-point k-mesh for the density of states): 1.7 min on 16 vCPUs (AMD EPYC).", "r²SCAN+rVV10+SOC single point with band energies (12 atoms, 80 k-points, bands at 13 k-points): 43 s on 16 vCPUs (AMD EPYC).", "Together these used 88 vCPU-minutes."]}}